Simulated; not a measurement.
{"material": "amorphous SiO₂/largely crystalline HfO₂ with an oxide layer of 75% Ta and 25% Sr", "family": "dipole layers between amorphous silica and largely crystalline hafnia", "design": {"dopant": "Ta", "codopant": "Sr", "share": 25}, "added_cations_1e14_per_cm2": {"Sr": 1.81, "Ta": 5.44}, "method": "Learned potentials made this structure. NEP89 quenched the two films, and PET-MAD relaxed them, and then, with every mass set to 25 u, melted the middle of the stack at 5000 K, held it at 3200 K for 4.5 ps, cooled it to 1400 K in 9 ps and then to 100 K, and relaxed it. r²SCAN at 500 eV (PAW, Γ point, dipole correction) then relaxed it for up to 12 steps, towards 0.12 eV/Å. Atoms tagged 0 stayed where the potentials put them, and those tagged 2 moved as one body. The undoped stacks' and crystalline oxides' values were calculated beforehand in the DFT code, with the same PAW files. A threshold shift is the vacuum step of a blank, which is the same stack with a layer of HfO₂, less this stack's.", "check_against_measurements": "This method missed its check: for six elements, differences between mean shifts were 0.32 V off, where 0.25 was allowed and predicting no change gives 0.44. That supports a large change's direction, and not its size. The other quantities are unchecked. Measured with Sr alone, in other stacks: the most negative of five caps of unknown dose (Kirsch et al., Applied Physics Letters, 2008), whose shifts were 0.25 to 0.6 V in size (Sivasubramani et al., VLSI Symposium 2007).", "limits": "There is no silicon channel, gate metal or fixed charge, and the layer was put at the interface by hand. The potentials have no explicit long-range electrostatics. PET-MAD's energies favour large dipoles more than r²SCAN's do, so it probably exaggerates differences between layers. The slab's free faces can set its gap. The melt's height is fixed by an assumed volume for each oxide, which the added thickness mostly repeats.", "note": "This is one small glass. Its step scatters from glass to glass by 0.6 to 1.2 V, depending on the layer, so only the mean of many is a prediction. A state's shares are as the DFT code divides it among the atoms, and another division would give other shares.", "zero_of_the_shifts": "The blank only adds HfO₂ to HfO₂, which should shift nothing, yet its vacuum step lies 0.26 ± 0.05 V from that of the stack with no layer, for an unknown cause. So the zero of these shifts is unsure by about that much, and those from the blank were mostly more negative than the measured ones.", "threshold_shift_of_all_cells_V": {"mean": -0.465, "standard_error": 0.065, "cells": 127, "mean_from_the_stack_with_no_layer": -0.205}, "r2SCAN": {"vacuum_step_hafnia_less_silica_eV": 0.221, "slab_gap_eV": 3.788, "highest_filled_state_shares": {"O": 0.95, "Si": 0.0, "Hf": 0.05, "Ta": 0.0, "Sr": 0.0}, "lowest_empty_state_shares": {"O": 0.52, "Si": 0.15, "Hf": 0.02, "Ta": 0.29, "Sr": 0.02}, "threshold_shift_V": -1.741, "largest_force_left_eV_per_angstrom": 1.072, "dopants": {"Sr": {"effective_coordination_number": 5.88, "oxygen_bond_angstrom": 2.527, "share_of_its_oxygens_on_Si": 0.31, "share_of_its_oxygens_on_Hf": 0.46}, "Ta": {"effective_coordination_number": 4.51, "oxygen_bond_angstrom": 1.899, "share_of_its_oxygens_on_Si": 0.15, "share_of_its_oxygens_on_Hf": 0.62}}, "Si_O_Si_bridges": 46, "oxygens_on_one_Si": 4, "O_O_bonds": 0}, "structure_from_the_learned_potentials": {"cell_angstrom": [10.5, 10.5, 30.0], "elements": "O Si O Si O O O Si O O Si Si O O Si Si O Si O Si O O O O O O Si O O Si Si O Si O O O O O O O O O Si O Si Si Si Si O O O O O O O O Si Si O O O O Si Si O O Si O O O O Si O O Hf O Hf O O O O O O O Hf Hf O Hf O O O O O O O O O O O Hf O Hf O O O Hf Hf O Hf O Hf O O O O Hf O O O O O Hf Hf Hf O Hf O Hf O O O O O Hf Hf O Hf Hf Hf O Hf O Hf O O O O Ta O O Ta Ta Ta O Sr O O O O Sr Ta O O Ta O O O O O", "tags": "1001101011100111000101100011100111001000000110010111100010001011001111101211211111111112221221112222222121112221222121212221111122212112222111221111111111111111111111111", "positions_angstrom": [[6.381, 2.04, 12.379], [8.084, 5.656, 6.768], [2.458, 1.23, 7.964], [1.378, 1.423, 12.013], [4.21, 6.185, 10.121], [4.621, 7.228, 5.673], [2.483, 3.221, 9.975], [8.967, 0.831, 7.352], [3.596, 7.174, 12.501], [5.444, 8.292, 10.625], [3.019, 3.513, 11.462], [7.81, 8.662, 6.97], [7.625, 8.585, 8.603], [8.212, 6.583, 10.772], [2.129, 6.429, 12.202], [6.517, 9.121, 9.722], [8.011, 5.58, 8.397], [2.859, 3.557, 5.935], [8.404, 7.239, 6.441], [7.485, 5.814, 12.026], [5.014, 1.647, 7.411], [8.38, 5.735, 13.364], [0.491, 2.783, 11.888], [6.356, 9.006, 6.338], [0.539, 3.223, 8.133], [4.599, 8.04, 8.137], [5.997, 3.122, 11.182], [9.573, 4.455, 10.483], [7.075, 4.332, 11.368], [5.016, 5.669, 6.087], [3.93, 6.607, 8.563], [7.359, 9.777, 10.934], [1.217, 7.4, 9.351], [2.338, 4.837, 12.11], [9.648, 1.973, 6.404], [4.716, 5.544, 7.665], [1.251, 0.714, 10.555], [10.43, 6.488, 9.121], [6.643, 5.344, 6.003], [5.637, 10.237, 8.926], [2.336, 6.854, 8.321], [2.965, 3.714, 7.547], [6.07, 1.26, 8.558], [8.643, 1.938, 10.903], [4.824, 7.021, 11.378], [10.417, 3.417, 6.614], [4.815, 8.59, 6.607], [8.56, 9.513, 11.985], [9.85, 0.458, 8.647], [9.869, 9.58, 11.062], [8.388, 0.278, 13.019], [2.829, 2.112, 12.269], [1.661, 7.138, 10.863], [3.967, 4.629, 5.34], [7.546, 1.38, 7.911], [0.984, 8.976, 9.212], [7.964, 1.68, 12.394], [3.644, 0.997, 6.822], [3.87, 9.921, 6.392], [9.304, 4.615, 6.383], [4.598, 3.803, 11.534], [1.226, 3.705, 5.632], [9.062, 5.775, 9.635], [9.509, 3.216, 11.499], [8.76, 9.914, 6.565], [3.258, 1.998, 5.576], [0.185, 10.228, 9.823], [6.001, 6.431, 12.326], [5.956, 2.334, 9.782], [8.739, 3.004, 13.022], [1.006, 0.46, 13.233], [2.073, 2.758, 8.499], [6.371, 5.02, 18.941], [3.205, 9.072, 22.838], [8.247, 5.185, 18.07], [10.301, 4.969, 18.561], [1.453, 7.958, 23.123], [8.189, 10.39, 20.666], [3.09, 10.212, 18.747], [7.642, 1.355, 15.981], [8.511, 5.127, 20.265], [3.589, 5.254, 18.747], [4.96, 2.409, 21.032], [1.545, 0.029, 20.772], [3.423, 1.126, 20.333], [3.136, 6.198, 20.518], [10.151, 9.68, 19.216], [10.204, 0.045, 24.226], [8.452, 4.143, 24.652], [4.951, 4.142, 24.66], [2.253, 9.55, 15.72], [8.455, 1.337, 24.601], [1.455, 9.397, 24.65], [4.25, 4.672, 16.164], [5.108, 2.29, 16.185], [1.403, 2.48, 20.933], [10.203, 9.072, 22.837], [8.452, 9.394, 24.652], [4.953, 6.585, 24.603], [3.205, 5.292, 24.228], [10.2, 1.295, 22.642], [3.205, 0.042, 24.229], [1.45, 6.586, 24.595], [8.454, 2.323, 21.043], [1.449, 1.338, 24.599], [10.056, 0.914, 20.589], [10.192, 6.343, 20.281], [8.92, 3.657, 16.706], [6.703, 0.043, 24.228], [3.206, 3.823, 22.837], [8.452, 2.707, 23.126], [4.933, 5.72, 21.07], [6.699, 3.824, 22.839], [3.205, 1.296, 22.646], [4.954, 9.393, 24.656], [1.225, 3.539, 19.239], [6.698, 6.546, 22.646], [5.031, 10.259, 20.636], [6.701, 9.074, 22.836], [1.304, 7.676, 21.004], [10.203, 6.545, 22.642], [8.452, 7.958, 23.126], [6.702, 5.292, 24.23], [1.634, 9.02, 19.466], [1.367, 5.107, 20.542], [8.232, 8.848, 19.338], [8.563, 8.202, 12.898], [4.929, 9.183, 18.801], [1.456, 4.144, 24.652], [3.204, 6.546, 22.645], [4.957, 1.336, 24.605], [7.599, 1.818, 18.504], [8.454, 6.584, 24.596], [3.22, 2.933, 16.695], [6.786, 6.182, 20.64], [10.204, 3.821, 22.837], [4.953, 7.956, 23.127], [1.455, 2.707, 23.125], [10.204, 5.292, 24.225], [8.771, 7.058, 18.454], [6.661, 1.33, 20.487], [3.51, 7.958, 19.71], [4.952, 2.705, 23.129], [6.702, 1.298, 22.645], [6.953, 9.797, 18.149], [9.929, 6.293, 15.771], [0.939, 6.726, 13.265], [1.061, 0.225, 15.165], [6.854, 5.479, 16.579], [10.347, 8.875, 14.724], [0.941, 6.032, 16.982], [5.07, 5.625, 17.562], [9.83, 7.273, 14.098], [0.969, 7.212, 18.49], [4.015, 8.153, 15.259], [10.221, 0.658, 16.437], [2.857, 2.458, 18.637], [4.98, 9.994, 16.634], [4.891, 7.451, 17.393], [7.012, 3.75, 14.956], [9.02, 1.906, 17.261], [2.095, 1.788, 15.53], [6.326, 7.91, 19.782], [6.06, 0.918, 17.111], [10.278, 2.087, 18.83], [5.216, 1.236, 18.765], [2.253, 6.712, 16.001], [8.601, 7.623, 21.009], [1.616, 4.207, 17.08]]}, "structure_after_r2SCAN": {"cell_angstrom": [10.5, 10.5, 30.0], "elements": "O Si O Si O O O Si O O Si Si O O Si Si O Si O Si O O O O O O Si O O Si Si O Si O O O O O O O O O Si O Si Si Si Si O O O O O O O O Si Si O O O O Si Si O O Si O O O O Si O O Hf O Hf O O O O O O O Hf Hf O Hf O O O O O O O O O O O Hf O Hf O O O Hf Hf O Hf O Hf O O O O Hf O O O O O Hf Hf Hf O Hf O Hf O O O O O Hf Hf O Hf Hf Hf O Hf O Hf O O O O Ta O O Ta Ta Ta O Sr O O O O Sr Ta O O Ta O O O O O", "tags": "1001101011100111000101100011100111001000000110010111100010001011001111101211211111111112221221112222222121112221222121212221111122212112222111221111111111111111111111111", "positions_angstrom": [[6.401, 2.102, 12.372], [8.084, 5.656, 6.768], [2.458, 1.23, 7.964], [1.415, 1.438, 12.005], [4.23, 6.19, 10.105], [4.621, 7.228, 5.673], [2.484, 3.255, 9.955], [8.967, 0.831, 7.352], [3.562, 7.205, 12.477], [5.456, 8.304, 10.632], [3.048, 3.527, 11.44], [7.81, 8.662, 6.97], [7.625, 8.585, 8.603], [8.193, 6.62, 10.722], [2.101, 6.422, 12.173], [6.525, 9.137, 9.727], [8.011, 5.58, 8.397], [2.859, 3.557, 5.935], [8.404, 7.239, 6.441], [7.456, 5.839, 11.955], [5.014, 1.647, 7.411], [8.308, 5.725, 13.29], [0.527, 2.798, 11.897], [6.356, 9.006, 6.338], [0.539, 3.223, 8.133], [4.599, 8.04, 8.137], [6.022, 3.14, 11.146], [9.598, 4.48, 10.499], [7.079, 4.363, 11.266], [5.016, 5.669, 6.087], [3.93, 6.607, 8.563], [7.354, 9.851, 10.906], [1.218, 7.402, 9.341], [2.38, 4.841, 12.103], [9.648, 1.973, 6.404], [4.716, 5.544, 7.665], [1.24, 0.735, 10.542], [10.43, 6.488, 9.121], [6.643, 5.344, 6.003], [5.637, 10.237, 8.926], [2.336, 6.854, 8.321], [2.965, 3.714, 7.547], [6.07, 1.26, 8.558], [8.666, 1.968, 10.943], [4.798, 7.037, 11.368], [10.417, 3.417, 6.614], [4.815, 8.59, 6.607], [8.529, 9.567, 11.982], [9.85, 0.458, 8.647], [9.854, 9.588, 11.07], [8.386, 0.318, 13.027], [2.879, 2.107, 12.203], [1.755, 7.142, 10.803], [3.967, 4.629, 5.34], [7.546, 1.38, 7.911], [0.984, 8.976, 9.212], [7.98, 1.744, 12.452], [3.644, 0.997, 6.822], [3.87, 9.921, 6.392], [9.304, 4.615, 6.383], [4.622, 3.821, 11.476], [1.226, 3.705, 5.632], [9.065, 5.778, 9.638], [9.543, 3.242, 11.524], [8.76, 9.914, 6.565], [3.258, 1.998, 5.576], [0.181, 10.229, 9.833], [5.96, 6.401, 12.281], [5.962, 2.329, 9.767], [8.774, 3.069, 13.033], [1.117, 0.466, 13.225], [2.073, 2.758, 8.499], [6.313, 5.13, 18.522], [2.953, 9.241, 22.431], [8.204, 5.512, 17.643], [10.199, 5.198, 18.121], [1.201, 8.127, 22.716], [7.994, 10.608, 20.256], [3.003, 10.371, 18.353], [7.439, 1.608, 15.476], [8.384, 5.321, 19.855], [3.495, 5.468, 18.357], [4.76, 2.566, 20.599], [1.382, 0.25, 20.296], [3.273, 1.246, 19.955], [2.966, 6.371, 20.117], [9.976, 9.861, 18.801], [9.952, 0.214, 23.819], [8.2, 4.311, 24.245], [4.699, 4.311, 24.253], [1.86, 9.548, 15.983], [8.203, 1.506, 24.194], [1.204, 9.565, 24.243], [4.398, 4.558, 15.977], [4.856, 2.182, 15.444], [0.891, 2.704, 20.6], [9.951, 9.241, 22.43], [8.2, 9.563, 24.245], [4.701, 6.754, 24.196], [2.953, 5.461, 23.821], [9.948, 1.464, 22.234], [2.953, 0.21, 23.822], [1.198, 6.755, 24.188], [8.216, 2.555, 20.608], [1.197, 1.507, 24.192], [9.881, 1.102, 20.188], [10.01, 6.548, 19.968], [8.681, 3.877, 16.343], [6.452, 0.212, 23.821], [2.954, 3.991, 22.43], [8.2, 2.876, 22.719], [4.747, 5.84, 20.664], [6.447, 3.992, 22.432], [2.953, 1.464, 22.239], [4.702, 9.562, 24.248], [0.933, 3.703, 18.91], [6.446, 6.715, 22.239], [5.013, 10.593, 19.925], [6.449, 9.243, 22.429], [1.046, 7.917, 20.548], [9.951, 6.714, 22.235], [8.2, 8.127, 22.719], [6.45, 5.46, 23.823], [1.479, 9.222, 18.967], [1.187, 5.302, 20.177], [8.044, 9.067, 18.967], [8.409, 8.232, 12.846], [4.767, 9.225, 18.3], [1.204, 4.313, 24.245], [2.953, 6.714, 22.238], [4.705, 1.505, 24.198], [7.351, 1.971, 18.045], [8.203, 6.752, 24.189], [3.361, 2.889, 16.687], [6.605, 6.283, 20.25], [9.952, 3.989, 22.43], [4.701, 8.124, 22.72], [1.203, 2.876, 22.718], [9.952, 5.461, 23.818], [8.812, 7.345, 18.142], [6.498, 1.597, 20.043], [3.401, 8.182, 19.472], [4.7, 2.874, 22.722], [6.45, 1.466, 22.238], [6.695, 10.048, 17.794], [9.877, 6.366, 15.619], [0.756, 6.655, 13.016], [0.955, 0.312, 15.163], [6.785, 5.923, 16.216], [10.377, 8.908, 14.468], [1.059, 6.072, 16.619], [5.01, 5.801, 17.237], [9.76, 7.312, 13.966], [1.2, 7.351, 17.96], [3.67, 8.453, 14.897], [9.884, 0.75, 16.053], [2.547, 2.592, 18.569], [4.76, 10.102, 16.255], [4.587, 7.585, 16.908], [6.639, 3.964, 14.716], [8.788, 2.115, 16.852], [2.042, 1.765, 15.628], [6.189, 7.906, 19.174], [5.863, 1.08, 16.576], [10.032, 2.254, 18.391], [4.84, 1.958, 17.92], [2.174, 6.661, 15.355], [8.33, 7.819, 20.623], [1.692, 4.257, 16.815]]}, "run_times": ["melt and quench of 2 cells with the learned potential PET-MAD, 64 runs (169 atoms): 2,132 to 3,980 s each on 4 vCPUs (AMD EPYC, Intel Xeon).", "r²SCAN relaxation, 128 runs (169 atoms): 130 to 752 s each on 16 vCPUs (AMD EPYC, Intel Xeon).", "HSE06 single point, 4 runs (169 atoms): 419 to 652 s each on 16 vCPUs (AMD EPYC)."]}